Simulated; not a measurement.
{"formula": "LaAu2Al3", "space_group": "P6/mmm", "property": "Bader charges", "method": {"name": "r²SCAN, with Bader's analysis of the density", "program": "our DFT code", "known_error": "In our tests on over 100 crystals, our DFT code's and VASP's mean charges of an element differed by 0.01 e in the median, and by about 0.3 e at most, in perchlorates, where our DFT code's match a calculation with all the electrons."}, "notes": ["A Bader charge is not an oxidation state: in a salt it's usually smaller, and in an alloy it also counts how the atoms share the space.", "Our own script averages the atoms' charges, and gives any maximum of the density on a bond between two like atoms of a non-metal or metalloid to those atoms.", "Electrons between the atoms, as in an electride, count as an atom's unless the density has a maximum there.", "The values leave out spin–orbit coupling."], "structure": {"cell": {"a": 5.643, "c": 4.28}, "sites": [["La", "1a", 0, 0, 0], ["Au", "2c", "1/3", "2/3", 0], ["Al", "3g", 0.5, 0, 0.5]], "relaxed_in": "r²SCAN", "starting_structure": "a calculated one from the Alexandria database"}, "values": {"mean_charges_e": {"La": 1.53, "Au": -2.28, "Al": 1.01}, "mean_basin_volumes_Å3": {"La": 22.2, "Au": 28.4, "Al": 13.0}}, "ground_state": {"method": "r²SCAN", "program": "our DFT code", "energy_above_hull_meV_per_atom": 46, "magnetic_order": "none"}, "notes_on_the_results": {"notes": ["The remaining notes are on the crystal's structure and ground state.", "Another structure of this formula, one from Alexandria in space group C2/m, lies 13 meV per atom below the crystal."]}, "run_times": {"this_property": ["Our DFT code, r²SCAN single point with Bader charges (6 atoms, 972 k-points): 24 s on 4 vCPUs (Intel Xeon)."]}}